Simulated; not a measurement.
{"formula": "Cs2AgCl2F2", "space_group": "Cmce", "property": "band gap", "method": {"name": "HSE06, without phonons or spin–orbit coupling", "program": "dft", "known_error": "We have no test on such magnets, and in our tests on 44 magnetic insulators of 3d metals HSE06 missed the measured gap by 0.7 eV on average."}, "notes": ["The least direct gap is taken within one spin.", "HSE06's band edges were sought on its k-mesh, at points where the ground state's bands lie at or near their edges, and where its own levels pointed to a narrower gap. So a place that symmetry doesn't fix is usually taken from those bands, and is only rough.", "Coordinates of k are in the reciprocal axes of the conventional cell.", "The remaining notes are on the crystal's structure and ground state.", "r²SCAN+rVV10 can choose the wrong magnetic order, or give one to a crystal that really has none."], "caution": "The crystal's structure or ground state is in some doubt; see the notes after the results.", "values": {"band_gap_eV": 2.05, "gap_type": "between opposite spins", "valence_top_at": "near k = (0.5, 0, 0)", "conduction_bottom_at": "zone-boundary point k = (0, 0, 0.5)", "least_direct_gap_eV": 2.87, "least_direct_gap_at": "near k = (0, 0.45, 0)", "sizes_of_the_largest_moments_within_atomic_spheres_μB": {"Ag": 0.51, "Cl": 0.11, "F": 0.11}}, "structure": {"cell": {"a": 15.732, "b": 6.819, "c": 6.818}, "sites": [["Cs", "8d", 0.3772, 0, 0], ["Ag", "4a", 0, 0, 0], ["Cl", "8d", 0.1564, 0, 0], ["F", "8f", 0, 0.2192, 0.2192]], "relaxed_in": "r²SCAN+rVV10", "starting_structure": "a calculated one, made by putting other elements into a structure from the Materials Project or the Crystallography Open Database and relaxing it with the learned potential PET-OMat"}, "ground_state": {"method": "r²SCAN+rVV10", "program": "dft", "energy_above_hull_meV_per_atom": 8, "band_gap_eV": 0.81, "magnetic_order": "ferromagnetic", "kind_of_order_is_decided_in_this_method": false}, "notes_on_the_results": {"notes": ["The valence top is in the majority spin, and the conduction bottom in the other.", "The remaining notes are on the crystal's structure and ground state.", "The magnetic order is undecided, since the lowest states are too close to rank with confidence."]}, "run_times": {"this_property": ["HSE06 single point with band energies (14 atoms, 3×3×3 k-mesh, bands at 11 k-points, spin-polarised): 46 s on 16 vCPUs (Intel Xeon)."]}}